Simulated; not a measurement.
{"formula": "Fr2Cd2O3", "space_group": "C2/m", "property": "orbital make-up of the electronic states", "method": {"name": "r²SCAN, with Löwdin's projections of the states", "program": "our DFT code", "known_error": "In our tests on 61 crystals, our DFT code and VASP agreed within 0.05 eV on a centre and 1 point on a share nine times in ten, but another choice of orbitals often changes a share by 10 to 60% of itself, and typically moves a centre by 0.1 eV, or by 0.3 for an early metal's d and 0.7 for a metal's p."}, "notes": ["Our DFT code projects the states on free atoms' orbitals, made orthogonal by Löwdin's method, and our own script averages over energy, so counts and shares are approximate.", "A shell's centre is the mean energy of the middle 80% of its filled states, over all its element's atoms, and its marks are the means around their 10% and 90% points. Its count includes its share of the bonds, so a formally empty shell has one too.", "What a shell has below the lowest energy that is counted, as in the 2s bands of N, O and F, is left out, so its count can be short.", "In our tests against measurement (in arXiv:1505.05245 and arXiv:2007.11150), r²SCAN put the d states of Zn and Cd 1.6 to 3.2 eV too high.", "Energies are from the valence-band top, and states are counted down to −12 eV, or −17 for Cd 4d. A shell may have gaps between its marks, so its centre is a mean and needn't be a level. Weight in a distant band can pull a mark far out, and the centre too.", "The shares of the highest filled and the lowest empty state are means over any states that are degenerate with them. Those within 0.3 eV can differ, since a flatter band nearby can outweigh that state.", "The values leave out spin–orbit coupling.", "The remaining notes are on the crystal's structure and ground state.", "Nearly all the compounds of Fr from which the hull is built are copies of like elements' compounds, so a missing competing phase is likelier than usual.", "The gap of an oxide of Zn, Cd, In or tetravalent Sn in r²SCAN is often half the real one."], "caution": "Some of these results are doubtful; see the notes after them.", "values": {"filled_shells": {"Cd 4d": {"electrons_per_atom": 10.0, "centre_eV": -6.89, "lower_mark_eV": -7.5, "upper_mark_eV": -5.8}, "O 2p": {"electrons_per_atom": 5.3, "centre_eV": -1.28, "lower_mark_eV": -4.3, "upper_mark_eV": -0.3}}, "shares_within_0.3_eV_of_the_valence_band_top_percent": {"O 2p": 90, "Cd 4d": 6, "the rest": 5}, "shares_within_0.3_eV_of_the_conduction_band_bottom_percent": {"O 2p": 19, "Cd 4d": 1, "the rest": 81}, "shares_of_the_highest_filled_state_percent": {"O 2p": 90, "Cd 4d": 7, "the rest": 3}, "shares_of_the_lowest_empty_state_percent": {"O 2p": 14, "Cd 4d": 1, "the rest": 85}}, "structure": {"cell": {"a": 12.485, "b": 3.85, "c": 8.036, "beta": 125.01}, "sites": [["Fr", "4i", 0.437, 0, 0.6682], ["Cd", "4i", 0.1978, 0, 0.088], ["O", "2a", 0, 0, 0], ["O", "4i", 0.1955, 0, 0.7961]], "relaxed_in": "r²SCAN", "starting_structure": "a guess, made by putting other elements into another crystal's structure, with its cell estimated from like compounds, by learned potentials and a fit to DFT's volumes"}, "ground_state": {"method": "r²SCAN", "program": "our DFT code", "energy_above_hull_meV_per_atom": 2, "magnetic_order": "none"}, "notes_on_the_results": {"notes": ["The rest of the states lies in shells that aren't named, such as most elements' outer s, or in no orbital, as between the atoms. At the conduction-band bottom it is so large that the named shells are a poor description. Most metals' empty p shells aren't projected on, so their neighbours' counts and shares take in part of that weight.", "The remaining notes are on the crystal's structure and ground state.", "The crystal's relaxation moved far from the starting structure."]}, "run_times": {"this_property": ["Our DFT code, r²SCAN single point with density of states (7 atoms, 7×7×7 k-mesh, 16×16×16 k-mesh for the density of states): 2.0 min on 16 vCPUs (Intel Xeon)."]}}